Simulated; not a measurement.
{"formula": "Y3CoO6", "space_group": "Cmc2_1", "property": "surface energy and band edges", "of": {"face": "(0 1 0)", "termination": "2 O, with O at 0.52 Å beneath it as cut"}, "method": {"name": "r²SCAN+U (U = 2.3 eV on Co) on a slab", "program": "dft"}, "notes": ["The cut isn't flat, but goes round some atoms.", "The cut breaks 20.9 Y–O (2.25 to 2.42 Å) bonds per nm², for the two new faces together.", "In the slab, the orbitals that have a U started from the crystal's own filling. The free atoms were slightly shaken. The outer ions' other fillings weren't searched, and one may lie lower.", "The slab is bare and stoichiometric. A learned potential (PET-OMat) chose its cut and starting positions, from which r²SCAN+U relaxed it.", "The remaining notes are on the crystal's structure and ground state.", "In our tests on oxides, the gap in r²SCAN with a U missed measured ones by 0.5 eV on average, and was about as often too wide as too narrow.", "r²SCAN+U can choose the wrong magnetic order, or give one to a crystal that really has none."], "caution": "Some of these results are doubtful; see the notes after them.", "values": {"surface_energy_J_per_m2": null, "ionisation_energy_eV": null, "electron_affinity_eV": null}, "structure": {"cell": {"a": 8.851, "b": 11.069, "c": 5.413}, "sites": [["Y", "4a", 0, 0.1025, 0], ["Y", "8b", 0.1964, 0.3918, 0.0504], ["Co", "4a", 0, 0.3142, 0.579], ["O", "4a", 0, 0.2841, 0.2483], ["O", "4a", 0, 0.4589, 0.7486], ["O", "8b", 0.1567, 0.2368, 0.766], ["O", "8b", 0.1606, 0.017, 0.2767]], "relaxed_in": "r²SCAN+U (U = 2.3 eV on Co)", "starting_structure": "a calculated one from the Alexandria database", "slab": {"atoms": 40, "thickness_A": 11.1, "surface_cell": {"a": 5.41, "b": 8.85, "gamma": 90.0}}}, "ground_state": {"method": "r²SCAN+U", "program": "dft", "energy_above_hull_meV_per_atom": 28, "magnetic_order": "ferromagnetic"}, "notes_on_the_results": {"notes": ["Those differ slightly, which adds to the error of any difference between the runs, and can by itself fail a check.", "The slab, or the cell that it's set against, may not have kept the crystal's state of spins and orbitals. More than 3.5 Å below the face, neighbouring atoms move 1.5 Å against each other as the slab relaxes, so it may no longer be a piece of this crystal. So its figures are unreliable, and none is given as a value."], "on_the_method": {"known_error": "None applies, since it gives no value."}}, "run_times": {"this_property": ["The learned potential PET-OMat, first guess at the structure, which DFT may not use (20 atoms): 10 s on 4 vCPUs (AMD EPYC).", "The learned potential PET-OMat, screening and relaxations of candidate slabs, 5 runs: from 77 s (at most 96 atoms, 1 face) to 5.9 min (at most 96 atoms, 11 faces) on 16 vCPUs (AMD EPYC), summing to 18 min.", "r²SCAN+U relaxation in a fixed cell, 10 runs (spin-polarised): from 41 s (20 atoms, 48 k-points, 5 steps) to 16 min (100 atoms, 6 k-points, cell with vacuum, 9 steps) on 16 vCPUs, summing to 34 min.", "r²SCAN+U single point, 4 runs (20 atoms, spin-polarised): from 41 s (48 k-points) to 77 s (54 k-points) on 4 vCPUs (Intel Xeon), summing to 3.9 min.", "r²SCAN+U single point, 11 runs (spin-polarised): from 28 s (40 atoms, 6 k-points, cell with vacuum) to 9.2 min (20 atoms, 920 k-points) on 16 vCPUs (Intel Xeon), summing to 24 min.", "r²SCAN+U single point (120 atoms, 40 k-points, spin-polarised, cell with vacuum): 29 min on 32 vCPUs (Intel Xeon).", "r²SCAN+U single point with band energies, 3 runs (spin-polarised, cell with vacuum): from 6.9 min to 7.5 min (both of those: 60 atoms, 12 k-points, bands at 29 k-points) on 16 vCPUs (Intel Xeon), summing to 22 min.", "r²SCAN+U single point with band energies (20 atoms, 36 k-points, bands at 1 k-point, spin-polarised): 34 s on 4 vCPUs (Intel Xeon).", "HSE06 single point with band energies (20 atoms, 36 k-points, bands at 2 k-points, spin-polarised): 99 s on 16 vCPUs (Intel Xeon).", "HSE06 single point, 2 runs (40 atoms, 6 k-points, spin-polarised, cell with vacuum): 73 to 94 min each on 16 vCPUs (Intel Xeon).", "r²SCAN+U single point (120 atoms, 6 k-points, spin-polarised, cell with vacuum): 32 min on 32 vCPUs (Intel Xeon).", "HSE06 single point, unfinished (60 atoms, 6 k-points, spin-polarised, cell with vacuum): 20 h on 16 vCPUs (Intel Xeon).", "Together these used 424 vCPU-hours.", "These runs were for 5 cuts of its faces together."]}}